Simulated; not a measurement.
{"material": "amorphous SiO₂/largely crystalline HfO₂ with an oxide layer of 75% Sc and 25% Zr", "family": "dipole layers between amorphous silica and largely crystalline hafnia", "design": {"dopant": "Sc", "codopant": "Zr", "share": 25}, "added_cations_1e14_per_cm2": {"Sc": 5.44, "Zr": 1.81}, "method": "Learned potentials made this structure. NEP89 quenched the two films, and PET-MAD relaxed them, and then, with every mass set to 25 u, melted the middle of the stack at 5000 K, held it at 3200 K for 4.5 ps, cooled it to 1400 K in 9 ps and then to 100 K, and relaxed it. r²SCAN at 500 eV (PAW, Γ point, dipole correction) then relaxed it for up to 12 steps, towards 0.12 eV/Å. Atoms tagged 0 stayed where the potentials put them, and those tagged 2 moved as one body. The undoped stacks' and crystalline oxides' values were calculated beforehand in the DFT code, with the same PAW files. A threshold shift is the vacuum step of a blank, which is the same stack with a layer of HfO₂, less this stack's.", "check_against_measurements": "This method missed its check: for six elements, differences between mean shifts were 0.32 V off, where 0.25 was allowed and predicting no change gives 0.44. That supports a large change's direction, and not its size. The other quantities are unchecked. Measured with Sc alone, in other stacks: −0.05 V for a whole film of its oxide, with fixed charge taken out (Adachi et al., ECS Transactions 11(4), 157, 2007). No measured shift was compared for Zr.", "limits": "There is no silicon channel, gate metal or fixed charge, and the layer was put at the interface by hand. The potentials have no explicit long-range electrostatics. PET-MAD's energies favour large dipoles more than r²SCAN's do, so it probably exaggerates differences between layers. The slab's free faces can set its gap. The melt's height is fixed by an assumed volume for each oxide, which the added thickness mostly repeats.", "note": "This is one small glass. Its step scatters from glass to glass by 0.6 to 1.2 V, depending on the layer, so only the mean of many is a prediction. A state's shares are as the DFT code divides it among the atoms, and another division would give other shares.", "zero_of_the_shifts": "The blank only adds HfO₂ to HfO₂, which should shift nothing, yet its vacuum step lies 0.26 ± 0.05 V from that of the stack with no layer, for an unknown cause. So the zero of these shifts is unsure by about that much, and those from the blank were mostly more negative than the measured ones. This layer's mean shift is negative from the blank and positive from the stack with no layer, so the calculation doesn't show which way it moves a threshold.", "threshold_shift_of_all_cells_V": {"mean": -0.124, "standard_error": 0.065, "cells": 127, "mean_from_the_stack_with_no_layer": 0.14}, "r2SCAN": {"vacuum_step_hafnia_less_silica_eV": -1.643, "slab_gap_eV": 3.901, "highest_filled_state_shares": {"O": 0.95, "Si": 0.02, "Hf": 0.01, "Zr": 0.01, "Sc": 0.02}, "lowest_empty_state_shares": {"O": 0.39, "Si": 0.0, "Hf": 0.59, "Zr": 0.0, "Sc": 0.02}, "threshold_shift_V": 0.024, "largest_force_left_eV_per_angstrom": 0.071, "dopants": {"Sc": {"effective_coordination_number": 4.93, "oxygen_bond_angstrom": 2.096, "share_of_its_oxygens_on_Si": 0.57, "share_of_its_oxygens_on_Hf": 0.64}, "Zr": {"effective_coordination_number": 5.18, "oxygen_bond_angstrom": 2.096, "share_of_its_oxygens_on_Si": 0.42, "share_of_its_oxygens_on_Hf": 0.5}}, "Si_O_Si_bridges": 38, "oxygens_on_one_Si": 20, "O_O_bonds": 0}, "structure_from_the_learned_potentials": {"cell_angstrom": [10.5, 10.5, 29.0], "elements": "O O O O O O Si Si O Si Si O Si Si O O O Si O O O O O Si O Si O O O O O O Si O O Si Si Si O Si O O O O Si O O O Si O O Si Si Si O Si O O O Si O Si O O O Si O O O Si O O O Hf O Hf O O Hf O O O O O Hf Hf O O O O O O Hf O Hf O O O O Hf O O O O O O Hf Hf Hf Hf O O Hf O O O Hf Hf O O O Hf O O O Hf Hf Hf O Hf O O O Hf Hf O O Hf O O O O O Hf O Zr O Sc Zr Sc O O Sc Sc O Sc O O O Sc O O O O O", "tags": "010010110101110000001111100001100101110110010101000011100010001111111111211221122212122212112112111122211112121122222122212122222121121112112111111111111111111111111", "positions_angstrom": [[6.141, 8.973, 7.421], [2.324, 3.64, 11.089], [9.391, 1.949, 9.181], [10.166, 5.298, 6.375], [0.865, 7.667, 9.933], [6.963, 2.756, 8.533], [8.352, 3.21, 9.311], [10.172, 2.413, 15.21], [1.742, 6.793, 5.603], [4.84, 8.98, 10.554], [8.683, 5.002, 6.981], [8.466, 0.536, 11.18], [8.171, 5.225, 11.34], [3.714, 8.482, 13.151], [5.403, 3.307, 6.575], [3.148, 7.397, 7.779], [1.824, 9.548, 8.104], [3.17, 6.574, 6.375], [3.683, 3.306, 8.553], [4.172, 9.455, 9.17], [6.171, 9.694, 11.181], [7.569, 5.406, 12.827], [9.576, 5.995, 11.161], [3.713, 3.411, 10.231], [5.128, 7.427, 10.24], [0.199, 6.823, 6.125], [8.494, 9.266, 6.697], [4.538, 7.1, 5.646], [6.724, 8.22, 5.126], [2.78, 1.413, 13.217], [10.092, 3.728, 16.218], [7.877, 6.436, 6.759], [0.592, 8.653, 8.691], [3.384, 10.49, 15.987], [10.077, 9.801, 9.174], [9.004, 0.423, 9.653], [0.284, 7.09, 11.339], [7.218, 0.012, 12.144], [7.638, 0.006, 8.935], [9.805, 9.607, 13.042], [10.4, 6.53, 15.247], [3.407, 5.007, 6.626], [8.854, 4.558, 8.554], [7.171, 3.374, 14.361], [5.357, 8.448, 6.064], [6.805, 7.547, 16.949], [4.016, 9.436, 6.406], [6.434, 1.087, 13.084], [8.147, 7.855, 5.915], [7.968, 3.675, 6.295], [6.979, 1.038, 6.588], [7.304, 10.127, 7.408], [4.782, 9.705, 15.526], [5.493, 5.921, 9.945], [1.167, 3.009, 19.437], [4.506, 4.257, 7.542], [0.11, 7.644, 7.527], [5.345, 5.358, 8.456], [5.038, 4.316, 13.205], [3.329, 9.028, 7.854], [9.567, 7.525, 5.147], [6.842, 2.643, 6.923], [8.292, 3.651, 10.875], [10.237, 2.988, 13.711], [3.669, 9.098, 11.649], [6.493, 4.707, 13.844], [4.335, 4.977, 10.663], [2.135, 4.174, 13.792], [7.026, 5.798, 10.355], [0.088, 8.074, 15.671], [10.116, 8.355, 12.081], [4.832, 9.416, 13.938], [10.366, 3.586, 23.873], [5.086, 0.925, 19.643], [5.122, 9.847, 18.394], [10.364, 10.277, 22.347], [5.115, 9.158, 22.06], [5.501, 5.171, 17.998], [5.103, 6.261, 19.699], [5.114, 6.436, 21.861], [5.115, 3.907, 22.051], [6.863, 3.587, 23.87], [0.283, 0.38, 12.792], [8.614, 9.162, 22.054], [7.083, 3.816, 18.422], [6.864, 5.025, 22.341], [10.367, 6.393, 23.812], [10.362, 1.143, 23.824], [1.273, 8.59, 16.641], [1.614, 9.157, 22.056], [9.107, 8.248, 19.298], [3.354, 5.319, 20.256], [1.614, 7.684, 23.444], [3.36, 0.045, 20.298], [4.956, 6.398, 16.427], [8.615, 3.912, 22.058], [8.965, 2.992, 18.869], [8.172, 9.67, 13.19], [10.359, 5.487, 20.098], [6.936, 1.665, 15.315], [5.122, 1.186, 21.863], [8.614, 6.439, 21.858], [3.362, 8.833, 23.875], [3.714, 1.848, 18.442], [1.44, 8.378, 19.246], [8.499, 5.437, 17.938], [3.102, 2.04, 16.478], [1.614, 2.438, 23.449], [8.505, 6.485, 19.773], [5.114, 7.686, 23.447], [8.906, 1.435, 15.453], [1.083, 5.826, 17.837], [10.367, 5.023, 22.341], [3.365, 6.39, 23.816], [1.619, 6.434, 21.858], [10.363, 8.834, 23.871], [3.364, 10.271, 22.346], [10.426, 9.373, 18.252], [6.864, 6.393, 23.815], [6.865, 8.835, 23.873], [8.616, 1.192, 21.863], [1.768, 1.212, 19.703], [1.616, 3.905, 22.054], [4.198, 6.949, 13.09], [3.366, 3.584, 23.871], [3.366, 5.023, 22.342], [8.614, 7.689, 23.443], [5.116, 2.439, 23.445], [3.367, 1.142, 23.816], [8.477, 1.24, 19.74], [1.611, 1.185, 21.866], [6.602, 2.354, 19.723], [6.63, 7.615, 19.609], [6.865, 10.277, 22.348], [0.157, 4.068, 18.155], [10.373, 0.264, 20.087], [1.111, 1.58, 15.522], [8.615, 2.439, 23.45], [4.366, 8.316, 16.272], [1.525, 0.225, 18.016], [6.869, 1.144, 23.823], [2.027, 3.633, 16.926], [4.641, 2.216, 15.214], [1.771, 6.462, 19.577], [4.589, 2.342, 11.011], [7.008, 9.115, 18.217], [2.323, 8.699, 13.877], [1.539, 5.072, 15.589], [3.145, 5.337, 12.544], [4.654, 2.183, 13.05], [3.73, 7.218, 18.541], [3.332, 5.803, 15.641], [1.284, 2.6, 12.618], [8.294, 6.495, 16.197], [1.533, 6.402, 12.07], [1.726, 0.021, 14.253], [6.925, 10.388, 20.178], [6.69, 2.588, 17.025], [10.363, 9.219, 14.548], [3.02, 9.053, 17.763], [6.897, 5.121, 20.212], [6.463, 5.767, 15.136], [6.207, 10.302, 15.997], [8.583, 0.038, 18.124], [9.311, 8.274, 16.708]]}, "structure_after_r2SCAN": {"cell_angstrom": [10.5, 10.5, 29.0], "elements": "O O O O O O Si Si O Si Si O Si Si O O O Si O O O O O Si O Si O O O O O O Si O O Si Si Si O Si O O O O Si O O O Si O O Si Si Si O Si O O O Si O Si O O O Si O O O Si O O O Hf O Hf O O Hf O O O O O Hf Hf O O O O O O Hf O Hf O O O O Hf O O O O O O Hf Hf Hf Hf O O Hf O O O Hf Hf O O O Hf O O O Hf Hf Hf O Hf O O O Hf Hf O O Hf O O O O O Hf O Zr O Sc Zr Sc O O Sc Sc O Sc O O O Sc O O O O O", "tags": "010010110101110000001111100001100101110110010101000011100010001111111111211221122212122212112112111122211112121122222122212122222121121112112111111111111111111111111", "positions_angstrom": [[6.141, 8.973, 7.421], [2.404, 3.431, 11.106], [9.391, 1.949, 9.181], [10.166, 5.298, 6.375], [0.862, 7.624, 9.908], [6.963, 2.756, 8.533], [8.35, 3.2, 9.295], [10.211, 2.078, 15.173], [1.742, 6.793, 5.603], [4.852, 8.894, 10.521], [8.683, 5.002, 6.981], [8.484, 0.485, 11.181], [8.17, 5.137, 11.353], [3.801, 8.243, 13.123], [5.403, 3.307, 6.575], [3.148, 7.397, 7.779], [1.824, 9.548, 8.104], [3.17, 6.574, 6.375], [3.683, 3.306, 8.553], [4.172, 9.455, 9.17], [6.246, 9.521, 11.104], [7.61, 5.211, 12.867], [9.603, 5.836, 11.12], [3.78, 3.269, 10.221], [5.041, 7.338, 10.181], [0.199, 6.823, 6.125], [8.494, 9.266, 6.697], [4.538, 7.1, 5.646], [6.724, 8.22, 5.126], [2.83, 1.15, 13.182], [10.118, 3.369, 16.207], [7.877, 6.436, 6.759], [0.592, 8.653, 8.691], [3.431, 10.154, 16.011], [10.077, 9.801, 9.174], [9.005, 0.42, 9.648], [0.34, 6.907, 11.273], [7.273, -0.175, 12.091], [7.638, 0.006, 8.935], [9.859, 9.356, 13.041], [10.444, 6.203, 15.202], [3.407, 5.007, 6.626], [8.854, 4.558, 8.554], [7.221, 3.038, 14.264], [5.357, 8.448, 6.064], [6.863, 7.171, 16.924], [4.016, 9.436, 6.406], [6.434, 0.806, 13.075], [8.147, 7.855, 5.915], [7.968, 3.675, 6.295], [6.979, 1.038, 6.588], [7.304, 10.127, 7.408], [4.832, 9.374, 15.563], [5.49, 5.846, 9.97], [1.177, 2.619, 19.393], [4.506, 4.257, 7.542], [0.11, 7.644, 7.527], [5.345, 5.358, 8.456], [5.076, 4.05, 13.198], [3.329, 9.028, 7.854], [9.567, 7.525, 5.147], [6.842, 2.643, 6.923], [8.22, 3.58, 10.858], [10.271, 2.693, 13.692], [3.744, 8.998, 11.682], [6.546, 4.399, 13.816], [4.4, 4.822, 10.685], [2.154, 3.921, 13.76], [7.016, 5.798, 10.432], [0.127, 7.748, 15.628], [10.171, 8.098, 12.114], [4.909, 9.12, 13.974], [10.356, 3.197, 23.848], [5.075, 0.526, 19.617], [5.127, 9.461, 18.385], [10.354, 9.888, 22.322], [5.105, 8.769, 22.035], [5.493, 4.803, 17.969], [5.085, 5.865, 19.672], [5.104, 6.047, 21.836], [5.105, 3.518, 22.026], [6.852, 3.198, 23.845], [0.343, 0.113, 12.78], [8.604, 8.773, 22.03], [7.097, 3.446, 18.39], [6.854, 4.636, 22.316], [10.357, 6.004, 23.788], [10.352, 0.754, 23.799], [1.31, 8.223, 16.614], [1.603, 8.768, 22.031], [9.061, 7.867, 19.228], [3.344, 4.923, 20.238], [1.604, 7.295, 23.419], [3.345, -0.356, 20.268], [4.998, 6.045, 16.4], [8.605, 3.522, 22.033], [8.97, 2.616, 18.863], [8.228, 9.452, 13.103], [10.352, 5.107, 20.076], [6.99, 1.329, 15.239], [5.112, 0.796, 21.838], [8.604, 6.05, 21.833], [3.351, 8.444, 23.85], [3.725, 1.465, 18.419], [1.416, 7.994, 19.228], [8.518, 5.067, 17.92], [3.144, 1.713, 16.449], [1.604, 2.048, 23.424], [8.486, 6.106, 19.748], [5.104, 7.297, 23.422], [8.954, 1.08, 15.387], [1.085, 5.459, 17.819], [10.356, 4.634, 22.316], [3.355, 6.001, 23.791], [1.609, 6.045, 21.833], [10.353, 8.445, 23.846], [3.354, 9.882, 22.321], [10.427, 8.992, 18.218], [6.854, 6.004, 23.79], [6.855, 8.446, 23.848], [8.605, 0.802, 21.838], [1.758, 0.823, 19.679], [1.606, 3.515, 22.029], [4.291, 6.721, 12.998], [3.356, 3.195, 23.846], [3.355, 4.634, 22.316], [8.604, 7.3, 23.418], [5.106, 2.05, 23.42], [3.357, 0.753, 23.791], [8.475, 0.855, 19.709], [1.6, 0.795, 21.841], [6.59, 1.948, 19.633], [6.616, 7.211, 19.569], [6.855, 9.888, 22.323], [0.16, 3.695, 18.136], [10.364, -0.126, 20.071], [1.159, 1.264, 15.484], [8.605, 2.05, 23.425], [4.42, 7.972, 16.288], [1.511, -0.156, 17.995], [6.859, 0.755, 23.798], [2.078, 3.306, 16.9], [4.669, 1.9, 15.184], [1.769, 6.086, 19.558], [4.663, 2.17, 10.953], [7.034, 8.737, 18.193], [2.401, 8.403, 13.857], [1.579, 4.75, 15.589], [3.183, 5.114, 12.542], [4.687, 1.929, 13.007], [3.715, 6.858, 18.558], [3.381, 5.498, 15.558], [1.342, 2.357, 12.614], [8.348, 6.115, 16.167], [1.608, 6.181, 11.939], [1.798, -0.27, 14.208], [6.929, 10.002, 20.161], [6.776, 2.311, 16.914], [10.403, 8.935, 14.544], [3.038, 8.701, 17.77], [6.89, 4.728, 20.192], [6.502, 5.386, 15.158], [6.254, 9.985, 16.034], [8.587, -0.326, 18.096], [9.344, 7.923, 16.658]]}, "run_times": ["melt and quench of 2 cells with the learned potential PET-MAD, 64 runs (165 atoms): 1,986 to 4,777 s each on 4 vCPUs (AMD EPYC, Intel Xeon).", "r²SCAN relaxation, 128 runs (165 atoms): 116 to 967 s each on 16 vCPUs (AMD EPYC, Intel Xeon).", "HSE06 single point, 4 runs (165 atoms): 430 to 681 s each on 16 vCPUs (AMD EPYC)."]}